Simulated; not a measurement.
{"formula": "CuIn2Se2S2", "space_group": "C2", "property": "Bader charges", "method": {"name": "r²SCAN+rVV10, with Bader's analysis of the density", "program": "our DFT code", "known_error": "In our tests on over 100 crystals, our DFT code's and VASP's mean charges of an element differed by 0.01 e in the median, and by about 0.3 e at most, in perchlorates, where our DFT code's match a calculation with all the electrons."}, "notes": ["A Bader charge is not an oxidation state: in a salt it's usually smaller, and in an alloy it also counts how the atoms share the space.", "Our own script averages the atoms' charges, and gives any maximum of the density on a bond between two like atoms of a non-metal or metalloid to those atoms.", "Electrons between the atoms, as in an electride, count as an atom's unless the density has a maximum there."], "caution": "The crystal's structure or ground state is in some doubt; see the notes after the results.", "structure": {"cell": {"a": 7.711, "b": 11.378, "c": 5.432, "beta": 134.5}, "sites": [["Cu", "2a", 0, 0, 0], ["In", "2a", 0, 0.5044, 0], ["In", "2b", 0, 0.7638, 0.5], ["Se", "4c", 0.201, 0.1389, 0.4629], ["S", "4c", 0.2452, 0.3812, 0.9608]], "relaxed_in": "r²SCAN+rVV10", "starting_structure": "a calculated one from the Open Quantum Materials Database"}, "values": {"mean_charges_e": {"Cu": 0.56, "In": 1.2, "Se": -0.64, "S": -0.84}, "mean_basin_volumes_Å3": {"Cu": 14.0, "In": 19.6, "Se": 30.5, "S": 27.9}}, "ground_state": {"method": "r²SCAN+rVV10", "program": "our DFT code", "energy_above_hull_meV_per_atom": 88, "magnetic_order": "ferromagnetic", "kind_of_order_is_decided_in_this_method": false}, "notes_on_the_results": {"notes": ["The remaining notes are on the crystal's structure and ground state.", "The magnetic order is undecided, since the lowest states are too close to rank with confidence. DFT often gives a metal weak moments that the real one lacks, so this one's may not be real."]}, "run_times": {"this_property": ["Our DFT code, r²SCAN+rVV10 single point with Bader charges (7 atoms, 600 k-points, spin-polarised): 88 s on 16 vCPUs (AMD EPYC)."]}}